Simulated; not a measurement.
{"formula": "Ba(O2)5", "space_group": "P4/mmm", "property": "Bader charges", "method": {"name": "r²SCAN+rVV10, with Bader's analysis of the density", "program": "our DFT code", "known_error": "In our tests on over 100 crystals, our DFT code's and VASP's mean charges of an element differed by 0.01 e in the median, and by about 0.3 e at most, in perchlorates, where our DFT code's match a calculation with all the electrons."}, "notes": ["Sites are numbered by element in the order of the structure's list, and are given only where an element's atoms differ by 0.05 e or more.", "A Bader charge is not an oxidation state: in a salt it's usually smaller, and in an alloy it also counts how the atoms share the space.", "Our own script averages the atoms' charges, and gives any maximum of the density on a bond between two like atoms of a non-metal or metalloid to those atoms.", "The remaining notes are on the crystal's structure and ground state.", "A real form can lie above another if it is made at high pressure or temperature. DFT can also misrank two forms, as r²SCAN puts rutile above anatase, and hcp Co above bcc.", "Where the moments lie on non-metals, the gap in r²SCAN+rVV10 can be far narrower than a hybrid functional's.", "r²SCAN+rVV10 can choose the wrong magnetic order, or give one to a crystal that really has none."], "caution": "The crystal's structure or ground state is in some doubt; see the notes after the results.", "structure": {"cell": {"a": 6.147, "c": 5.133}, "sites": [["Ba", "1a", 0, 0, 0], ["O", "2h", 0.5, 0.5, 0.1176], ["O", "8s", 0.3989, 0, 0.2035]], "relaxed_in": "r²SCAN+rVV10", "starting_structure": "a calculated one from the Alexandria database"}, "values": {"mean_charges_e": {"Ba": 1.72, "O": -0.17}, "charges_of_unlike_sites_e": {"O1": 0.0, "O2": -0.21}, "mean_basin_volumes_Å3": {"Ba": 25.3, "O": 14.7}}, "ground_state": {"method": "r²SCAN+rVV10", "program": "our DFT code", "energy_above_hull_meV_per_atom": 189, "magnetic_order": "antiferromagnetic", "kind_of_order_is_decided_in_this_method": false}, "notes_on_the_results": {"notes": ["The basins leave out 11% of the cell, where the density is under 0.001 electrons per bohr³.", "The remaining notes are on the crystal's structure and ground state.", "Another structure of this formula, one from the Materials Project in space group P4/mcc, lies 22 meV per atom below the crystal.", "The magnetic order is undecided, since the lowest states are too close to rank with confidence."]}, "run_times": {"this_property": ["Our DFT code, r²SCAN+rVV10 single point with Bader charges (22 atoms, 100 k-points, spin-polarised): 16 s on 16 vCPUs (AMD EPYC)."]}}